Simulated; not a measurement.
{"formula": "Zr2TiNi4Sb4", "space_group": "I-42m", "property": "band gap", "method": {"name": "HSE06, without phonons or spin–orbit coupling, but for the values that name the coupling", "program": "dft", "known_error": "In our tests on eight compounds of Cr, Fe, Co or Ni without moments, HSE06's gap was always wider than the measured one, by 0.5 to 2.3 eV, about as much as it lay above plain r²SCAN's."}, "notes": ["The change that spin–orbit coupling makes to the gap is from HSE06 made self-consistent with it.", "Coordinates of k are in the reciprocal axes of the conventional cell."], "values": {"band_gap_eV": 0.7, "gap_type": "indirect", "valence_top_at": "zone-boundary point k = (0.5, 0.5, 0)", "conduction_bottom_at": "zone-boundary point k = (0, 0, 1)", "least_direct_gap_eV": 1.16, "least_direct_gap_at": "Γ", "band_gap_with_spin_orbit_eV": 0.68, "least_direct_gap_with_spin_orbit_eV": 1.14}, "structure": {"cell": {"a": 6.006, "c": 11.909}, "sites": [["Zr", "4d", 0, 0.5, 0.25], ["Ti", "2a", 0, 0, 0], ["Ni", "8i", 0.234, 0.234, 0.1254], ["Sb", "4c", 0, 0.5, 0], ["Sb", "4e", 0, 0, 0.2633]], "relaxed_in": "r²SCAN", "starting_structure": "a calculated one from the Open Quantum Materials Database"}, "ground_state": {"method": "r²SCAN", "program": "dft", "energy_above_hull_meV_per_atom": 13, "band_gap_eV": 0.65, "band_gap_with_spin_orbit_eV": 0.63, "magnetic_order": "none"}, "run_times": {"this_property": ["HSE06 single point with band energies (11 atoms, 75 k-points, bands at 8 k-points): 64 s on 16 vCPUs (AMD EPYC).", "HSE06 single point (11 atoms, 16 k-points): 14 s on 16 vCPUs (AMD EPYC).", "HSE06+SOC single point (11 atoms, 16 k-points): 64 s on 16 vCPUs (AMD EPYC).", "Together these used 38 vCPU-minutes."]}}